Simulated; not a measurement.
{"formula": "Tl2Cr2TeSe6", "space_group": "C2/m", "property": "refractive index and optical absorption", "method": {"name": "r²SCAN+rVV10 by independent particles, moved to HSE06's gap, without excitons, local fields, phonons or spin–orbit coupling", "program": "dft", "known_error": "We have no test on magnets, and in our tests on 54 other crystals with direct gaps over 1.2 eV, it missed the refractive index measured below the gap by 3% on average."}, "notes": ["In a magnet one shift for all transitions is crude, and those within an ion's own shell, which colour many such crystals, are missing. With Tl, spin–orbit coupling could lower the edge by anything from almost nothing to about 1.2 eV, and no value from this spectrum is corrected for that. If p, d or f levels of Tl and Te form a band edge, spin–orbit coupling mixes them, which can brighten a weak or forbidden transition, though not one that parity forbids, and can shrink the spread between polarisations.", "Spin–orbit coupling, which is left out, may change the gap and this spectrum.", "HSE06 can open a false gap in a magnetic chalcogenide, pnictide or intermetallic compound of V, Cr, Fe, Co or Ni that is really a metal, or make a real gap far too wide: in one of our tests three times the measured one.", "The onsets share the error of HSE06's gap. In our tests on 44 magnetic insulators of 3d metals, HSE06 missed the measured gap, mostly an edge of absorption, by 0.7 eV on average, and was usually too wide.", "Coordinates of k are in the reciprocal axes of the conventional cell.", "The remaining notes are on the crystal's structure and ground state.", "The ground state's two gaps alone don't show whether spin–orbit coupling has inverted the bands.", "r²SCAN+rVV10 can choose the wrong magnetic order, or give one to a crystal that really has none."], "caution": "The crystal's structure or ground state is in some doubt; see the notes after the results.", "structure": {"cell": {"a": 6.586, "b": 11.421, "c": 7.888, "beta": 104.95}, "sites": [["Tl", "4g", 0, 0.1573, 0], ["Cr", "4h", 0, 0.3321, 0.5], ["Te", "2c", 0, 0, 0.5], ["Se", "4i", 0.3033, 0, 0.3098], ["Se", "8j", 0.2392, 0.1776, 0.6909]], "relaxed_in": "r²SCAN+rVV10", "starting_structure": "a calculated one from the Alexandria database"}, "values": {"refractive_index_at_long_wavelengths": 3.89, "electronic_permittivity": 15.1, "refractive_index_at_589_nm": 4.33, "refractive_index_at_589_nm_by_polarisation": {"nearly perpendicular to the ab plane": 3.85, "at 4° from a": 4.32, "along b": 4.79}, "birefringence_at_long_wavelengths": 0.376, "birefringence_at_589_nm": 0.942, "abbe_number": null, "onset_of_direct_absorption_at_1_per_μm_eV": 0.93, "onset_above_band_gap_eV": 0.28, "onset_of_direct_absorption_at_10_per_μm_eV": 1.2, "direct_absorption_at_589_nm_per_μm": 25, "efficiency_of_an_ideal_solar_cell_0.5_μm_thick_by_direct_absorption_percent": 17.7}, "ground_state": {"method": "r²SCAN+rVV10", "program": "dft", "energy_above_hull_meV_per_atom": 14, "magnetic_order": "ferromagnetic"}, "notes_on_the_results": {"notes": ["Every transition is moved up by 0.34 eV, which makes the least direct gap 0.91 eV, as in HSE06. The band gap in HSE06 is 0.65 eV, and without phonons nothing is absorbed between the two.", "The transition across r²SCAN+rVV10's least direct gap, at a point near k = (0.29, 0.99, −0.15), is weak: its Kane energy 2|p|²/m is 0.88 eV, as a mean over polarisations. The first transition at that point whose mean Kane energy is 1 eV or more lies 1.06 eV higher.", "Some polarisation reaches 1 per μm at 0.91 eV, and at 0.99 eV all of them do, a spread of 0.08 eV. The first polarisation lies nearly perpendicular to the ab plane and the last nearly perpendicular to the bc plane, 85° apart.", "Up to 8 eV, the mean ε₂, smoothed by 0.1 eV, has peaks of 10 at 1.4 eV, 17 at 2.6 eV and 17 at 3.4 eV.", "Light of 589 nm lies above the direct gap, so the index there is the real part of a complex one, which we haven't tested and which can change fast with the wavelength. The mean index doesn't rise from 656 nm to 486, where it is 4.19 and 4.18, so it has no Abbe number.", "Sunlight (AM1.5G) offers 61.1 mA/cm² above the band gap of 0.65 eV, of which a film 500 nm thick on a mirror, with no reflection at its front, absorbs 51.4 by direct transitions. With only the radiative loss of a perfect absorber with that gap, a film's efficiency would be 17.7%.", "The remaining notes are on the crystal's structure and ground state.", "The gap depends on the magnetic order: on the k-points of the final runs in r²SCAN+rVV10, an order with opposed spins at +4.7 meV per Cr has a gap about 0.5 eV wider than the given order's.", "Calculated moments can open a gap as narrow as this crystal's in one that is really a metal, as r²SCAN's do in TaSe₂, though a real gap may also be wider."]}, "run_times": {"this_property": ["HSE06 single point with band energies, 5 runs (11 atoms, 30 k-points, spin-polarised): from 36 s (bands at 15 k-points) to 76 s (bands at 11 k-points) on 16 vCPUs, summing to 4.5 min.", "PBEsol+U single point, 6 runs (11 atoms, 12 k-points, spin-polarised): 11 to 16 s each on 4 vCPUs (Intel Xeon), summing to 79 s.", "PBEsol+U search for the lowest filling of the orbitals (11 atoms, 12 k-points, spin-polarised, light settings): 10 s on 4 vCPUs (Intel Xeon).", "r²SCAN+rVV10 single point with independent-particle optics (11 atoms, 160 k-points, 80-point k-mesh for the optics, 149 bands, k·p interpolation between the k-points, spin-polarised): 56 s on 16 vCPUs (Intel Xeon).", "r²SCAN+rVV10 single point with independent-particle optics (11 atoms, 160 k-points, 1 k-point for the optics, 28 empty bands, spin-polarised): 63 s on 16 vCPUs (Intel Xeon).", "Together these used 1.8 vCPU-hours."]}}